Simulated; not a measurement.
{"film": "amorphous In–Ga oxide (In:Ga = 3:1)", "defect": "none", "method": "Plane-wave PAW DFT in VASP 6.6.1, with the potentials In_d, Ga_d_GW, Zn, O and H, at 450 eV, in a periodic amorphous cell of about 72 metal atoms, made self-consistent at the one k-point (¼, ¼, ¼). Each run begins with a rough one in PBEsol, which in a charged cell gives a BRMIX warning, as it starts from neutral atoms. Every run is a single point at a structure that r²SCAN relaxed in our DFT code, in a cell that a learned potential had quenched. r²SCAN and LAK are meta-GGAs, and HSE06 is a screened hybrid. A shift is a core electron's binding energy, as XPS sees it, less its element's mean in the perfect cell. An initial-state shift has no hole, and is that of the depth of r²SCAN's 1s level, for the metals too. A shift with the hole comes from the cost in total energy of taking an electron from one atom's O 1s, In 3d, Ga 2p or Zn 2p shell and out of the cell, while the valence electrons relax, without spin, and the atoms and the other core electrons are held. That cost less the 1s level's depth is set against its mean over eight O, or two atoms of that metal, drawn at random from the perfect cell, and the difference is added to the initial-state shift. So a cell's drawn atoms of one element have the same mean shift in every method, and the methods' agreement on the metals is partly by construction. The crystals were relaxed in r²SCAN in VASP, and then run likewise. In, Ga and Zn count as bonded to O within 2.65, 2.35 and 2.5 Å, and to H within 2.45, 2.2 and 2.25, and H to O within 1.3.", "film's_making": "The film is modelled by 8 cubic, periodic and stoichiometric cells of 180 atoms, with no surface and no hydrogen of their own. A learned potential cooled each from a melt, at 10 K/ps from 1,900 to 700 K, at no pressure. r²SCAN relaxed the cells to zero pressure, though a cube keeps a shear stress of about 1 GPa, and aged them: it put a vacancy (neutral, and +2) or a proton at each O, or a hydride beside each metal atom, relaxed, undid that and relaxed again, and kept any form that was over 0.04 eV lower with no O–O or metal–metal bond. A wider search can still find lower ones. A sputtered or ALD film isn't made so, and its structure may differ.", "known_errors": "An initial-state shift can have the wrong sign beside a defect: in our first 450 or so defects, r²SCAN's hole added 0.4 to 1.0 eV at a hydroxyl, and took 0.3 to 1.0 eV from a metal with trapped electrons, 0.2 ± 0.1 from a hydride's metal and 0.1 ± 0.2 from an O beside a vacancy. Beside a charged defect that was alone, with no free carriers, the shifts would be roughly 0.2 eV higher for each positive charge and lower for each negative one, which can be 100% of them, and that isn't added. The few drawn atoms leave the zero of the shifts with a hole unsure by about 0.04 eV, or 8% of a shift of 0.5 eV. In five defects' cells, a cutoff of 600 eV or four k-points moved r²SCAN's shifts by at most 0.01 eV, or 2% of their mean size. Between gases, such shifts were within about 5% of those of PySCF with all electrons, though each metal had only two or three gases. No larger cell was tried, and no second code has repeated a film.", "lab_check": "Against hydroxyls' measured O 1s shifts in eight crystalline hydroxides and oxyhydroxides, r²SCAN's were 14% (0.16 eV) off on average, mostly too small, which passes our bar of 25%. LAK's and HSE06's were 12% off. In amorphous InGaZnO₄, ZnGa₂O₄ and ZnAl₂O₄, seven separations of O 1s from a metal's line, less the same in that metal's own oxide, were 92% (0.23 eV) off in r²SCAN, which misses that bar, though the sources themselves scatter by 0.1 to 0.3 eV. The shifts of metal–metal bonds in GaSe and InSe had the right sign and were 33% too small, but are too few for a test. No shift at a vacancy or a hydride was checked.", "series": "XPS shifts: perfect cells of amorphous In–Ga oxide (In:Ga = 3:1)", "cell": {"name": "cell 8", "atoms": "In54 Ga18 O108", "side_Å": 13.25, "film's_density_g/cm³": 6.51}, "atoms": [{"line": "In 3d of atom 9", "neighbours": "O at 2.02, 2.05, 2.14, 2.24 and 2.28 Å; nearest metal In at 3.13 Å", "initial-state_shift_in_r²SCAN_eV": 0.2, "shift_with_the_hole_eV": {"r²SCAN": 0.22, "LAK": 0.21, "HSE06": 0.24}}, {"line": "In 3d of atom 31", "neighbours": "O at 2.07, 2.12, 2.17, 2.28, 2.29 and 2.39 Å; nearest metal In at 3.20 Å", "initial-state_shift_in_r²SCAN_eV": -0.19, "shift_with_the_hole_eV": {"r²SCAN": -0.2, "LAK": -0.19, "HSE06": -0.22}}, {"line": "Ga 2p of atom 59", "neighbours": "O at 1.93, 1.95, 1.96, 1.99, 2.03 and 2.16 Å; nearest metal Ga at 2.90 Å", "initial-state_shift_in_r²SCAN_eV": -0.15, "shift_with_the_hole_eV": {"r²SCAN": -0.15, "LAK": -0.13, "HSE06": -0.17}}, {"line": "Ga 2p of atom 68", "neighbours": "O at 1.82, 1.83, 1.88 and 1.94 Å; nearest metal In at 3.03 Å", "initial-state_shift_in_r²SCAN_eV": 0.19, "shift_with_the_hole_eV": {"r²SCAN": 0.2, "LAK": 0.17, "HSE06": 0.21}}, {"line": "O 1s of atom 78", "neighbours_(and_how_many_O_each_metal_has)": "Ga at 1.93 Å (6 O), Ga at 1.98 Å (5 O), In at 2.24 Å (6 O), In at 2.27 Å (6 O)", "initial-state_shift_in_r²SCAN_eV": -0.33, "shift_with_the_hole_eV": {"r²SCAN": -0.19, "LAK": -0.21, "HSE06": -0.2}}, {"line": "O 1s of atom 90", "neighbours_(and_how_many_O_each_metal_has)": "In at 2.09 Å (5 O), In at 2.14 Å (6 O), In at 2.20 Å (6 O), In at 2.31 Å (6 O)", "initial-state_shift_in_r²SCAN_eV": 0.16, "shift_with_the_hole_eV": {"r²SCAN": 0.07, "LAK": 0.07, "HSE06": 0.08}}, {"line": "O 1s of atom 104", "neighbours_(and_how_many_O_each_metal_has)": "Ga at 1.90 Å (5 O), In at 2.12 Å (5 O), In at 2.18 Å (6 O)", "initial-state_shift_in_r²SCAN_eV": -0.17, "shift_with_the_hole_eV": {"r²SCAN": -0.14, "LAK": -0.12, "HSE06": -0.15}}, {"line": "O 1s of atom 111", "neighbours_(and_how_many_O_each_metal_has)": "In at 2.06 Å (5 O), In at 2.14 Å (5 O), In at 2.14 Å (5 O)", "initial-state_shift_in_r²SCAN_eV": -0.27, "shift_with_the_hole_eV": {"r²SCAN": -0.35, "LAK": -0.35, "HSE06": -0.36}}, {"line": "O 1s of atom 126", "neighbours_(and_how_many_O_each_metal_has)": "In at 2.07 Å (5 O), In at 2.13 Å (6 O), In at 2.14 Å (5 O)", "initial-state_shift_in_r²SCAN_eV": -0.17, "shift_with_the_hole_eV": {"r²SCAN": -0.26, "LAK": -0.22, "HSE06": -0.26}}, {"line": "O 1s of atom 139", "neighbours_(and_how_many_O_each_metal_has)": "Ga at 1.91 Å (4 O), In at 2.21 Å (6 O), In at 2.21 Å (5 O), In at 2.25 Å (5 O)", "initial-state_shift_in_r²SCAN_eV": 0.64, "shift_with_the_hole_eV": {"r²SCAN": 0.59, "LAK": 0.59, "HSE06": 0.62}}, {"line": "O 1s of atom 161", "neighbours_(and_how_many_O_each_metal_has)": "In at 2.06 Å (6 O), In at 2.06 Å (5 O), In at 2.17 Å (6 O)", "initial-state_shift_in_r²SCAN_eV": -0.54, "shift_with_the_hole_eV": {"r²SCAN": -0.55, "LAK": -0.57, "HSE06": -0.56}}, {"line": "O 1s of atom 173", "neighbours_(and_how_many_O_each_metal_has)": "Ga at 1.85 Å (5 O), In at 2.11 Å (6 O), In at 2.21 Å (7 O), In at 2.26 Å (5 O)", "initial-state_shift_in_r²SCAN_eV": 0.11, "shift_with_the_hole_eV": {"r²SCAN": 0.27, "LAK": 0.26, "HSE06": 0.28}}], "initial-state_shifts_of_all_its_atoms_in_r²SCAN_eV": {"In": {"atoms": 54, "standard_deviation": 0.26, "least": -0.64, "most": 0.69, "mean_by_neighbours,_where_three_or_more_have_them": {"the 18 with 5 O": 0.08, "the 33 with 6 O": -0.06}}, "Ga": {"atoms": 18, "standard_deviation": 0.17, "least": -0.23, "most": 0.34, "mean_by_neighbours,_where_three_or_more_have_them": {"the 8 with 4 O": -0.01, "the 9 with 5 O": 0.03}}, "O": {"atoms": 108, "standard_deviation": 0.32, "least": -0.88, "most": 0.66, "mean_by_neighbours,_where_three_or_more_have_them": {"the 25 with In2Ga": -0.08, "the 7 with In2Ga2": -0.08, "the 14 with In3": -0.28, "the 32 with In3Ga": 0.17, "the 24 with In4": 0.07, "the 4 with InGa2": 0.04}}}, "mean_binding_energy_of_O_1s_less_a_metal_line's,_less_the_same_in_its_crystalline_oxide_eV": {"In 3d, against In₂O₃": {"r²SCAN": -0.04, "LAK": -0.04, "HSE06": -0.05}, "Ga 2p, against β-Ga₂O₃": {"r²SCAN": -0.48, "LAK": -0.47, "HSE06": -0.47}}, "mean_seconds_for_one_hole_on_16_vCPUs,_with_the_last_two_starting_from_r²SCAN's_orbitals": {"the start in PBEsol": 286, "r²SCAN": 443, "LAK": 630, "HSE06": 2720}, "run_times": ["r²SCAN ground state, with core levels and field gradients, in VASP (180 atoms): 496 s on 16 vCPUs (AMD EPYC).", "single points with a core hole in r²SCAN, then LAK, then HSE06, in VASP, 12 runs (180 atoms): 3,290 to 6,497 s each on 16 vCPUs (AMD EPYC, Intel Xeon).", "LAK ground state, with core levels and field gradients, in VASP (180 atoms): 901 s on 16 vCPUs (AMD EPYC).", "HSE06 ground state, with core levels and field gradients, in VASP (180 atoms): 4,459 s on 16 vCPUs (AMD EPYC)."]}